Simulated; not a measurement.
{"formula": "Ti2VNiIr2Al2", "space_group": "P-4m2", "property": "electric field gradients and quadrupole couplings", "method": {"name": "r²SCAN", "program": "our DFT code", "known_error": "These runs use our DFT code's usual PAW data, as the ground state did."}, "notes": ["The gradients are for atoms at rest. Vzz is the tensor's principal value of largest size. A coupling is the size of eQVzz/h, for the isotope's tabulated quadrupole moment Q (Stone, IAEA, INDC(NDS)-0833, 2021). A site's number counts its element's sites in the structure's order.", "Spin–orbit coupling is left out, which can move the gradients at and beside Ir. In our tests it moved some heavy elements' by next to nothing, and Bi's in Bi₂Se₃ by over half.", "The remaining notes are on the crystal's structure and ground state.", "The ground state's two gaps alone don't show whether spin–orbit coupling has inverted the bands.", "r²SCAN can choose the wrong magnetic order, or give one to a crystal that really has none."], "caution": "Some of these results are doubtful; see the notes after them.", "values": {"sites": {"Ti": {"Vzz_1e21_V_per_m2": -0.3, "asymmetry": 0.36, "isotope": "49Ti", "quadrupole_coupling_size_MHz": 1.79, "highest_NQR_line_MHz": 0.378}, "V": {"Vzz_1e21_V_per_m2": 0.38, "asymmetry": 0.09, "isotope": "51V", "quadrupole_coupling_size_MHz": 0.483, "highest_NQR_line_MHz": 0.103}, "Ni": {"Vzz_1e21_V_per_m2": -0.195, "asymmetry": 0.6, "isotope": "61Ni", "quadrupole_coupling_size_MHz": 0.764, "highest_NQR_line_MHz": 0.405}, "Ir1": {"Vzz_1e21_V_per_m2": 16.2, "asymmetry": 0.0, "Vzz_axis": "along c", "isotope": "191Ir", "quadrupole_coupling_size_MHz": 319, "highest_NQR_line_MHz": 160}, "Ir2": {"Vzz_1e21_V_per_m2": -15.3, "asymmetry": 0.07, "Vzz_axis": "along c", "isotope": "191Ir", "quadrupole_coupling_size_MHz": 302, "highest_NQR_line_MHz": 151}, "Al": {"Vzz_1e21_V_per_m2": -0.64, "asymmetry": 0.96, "isotope": "27Al", "quadrupole_coupling_size_MHz": 2.25, "highest_NQR_line_MHz": 0.6}}}, "structure": {"cell": {"a": 4.289, "c": 6.096}, "sites": [["Ti", "2g", 0, 0.5, 0.2535], ["V", "1a", 0, 0, 0], ["Ni", "1c", 0.5, 0.5, 0.5], ["Ir", "1b", 0.5, 0.5, 0], ["Ir", "1d", 0, 0, 0.5], ["Al", "2g", 0, 0.5, 0.7406]], "relaxed_in": "r²SCAN", "starting_structure": "a calculated one from the Open Quantum Materials Database"}, "ground_state": {"method": "r²SCAN", "program": "our DFT code", "energy_above_hull_meV_per_atom": 0, "magnetic_order": "antiferromagnetic"}, "notes_on_the_results": {"notes": ["By Löwdin's projections in our DFT code, Ir1's d orbitals hold 8.03 electrons, and dxy + dx²−y² − (dxz + dyz)/2 − dz² is −0.02, with z along the axis of Vzz; Ir2's d orbitals hold 8.08 electrons, and dxy + dx²−y² − (dxz + dyz)/2 − dz² is +0.03, with z along the axis of Vzz. These counts move charge from anions to cations, so they compare only between sites with like neighbours, and to about 0.03 electron. A positive imbalance makes Vzz more positive, but uneven p orbitals, which aren't counted, often outweigh it.", "The gradient at Ir1 and Ir2 is less sure than the known error says.", "The gradient at Ni is less sure than the known error says. In our repeats of gradients over 0.3 × 10²¹ V/m² that passed our other checks, our DFT code's and VASP's sizes differed by over a quarter at 17 of 48 sites of Ni, against 4% of the sites of most other elements.", "The gradients are those of the magnetic state, whose order, uneven filling of the orbitals or slight distortion can give a site a gradient or an asymmetry that the structure's symmetry forbids. Where it makes a site's atoms differ, the largest is given. Vzz runs from −0.30 to −0.18 at Ti and from −0.64 to −0.58 at Al. An NQR line leaves out the hyperfine field of that order, which would split it.", "Where the asymmetry is near 1, Vzz's sign and axis say little.", "The remaining notes are on the crystal's structure and ground state.", "In its magnetic order, a distortion shifts atoms by up to 0.01 Å, which is averaged out in the structure that is given.", "Calculated moments can open a gap as narrow as this crystal's in one that is really a metal, as r²SCAN's do in TaSe₂, though a real gap may also be wider."]}, "run_times": {"this_property": ["Our DFT code, r²SCAN single point with electric field gradients (16 atoms, 384 k-points, spin-polarised): 1.8 min on 16 vCPUs (Intel Xeon).", "Our DFT code, r²SCAN single point (16 atoms, 384 k-points, spin-polarised): 98 s on 16 vCPUs (AMD EPYC).", "Together these used 54 vCPU-minutes."]}}